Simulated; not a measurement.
{"formula": "Cs3Rb2ReO6", "space_group": "C2/m", "property": "effective masses", "method": {"name": "r²SCAN without spin–orbit coupling or phonons, as the bare bands' conductivity masses, averaged over each edge's carriers at 300 K", "program": "The DFT code and BoltzTraP2 26.3.1", "known_error": "We have no test on bands as narrow as its holes', whose masses depend strongly on the functional, and whose real carriers often hop as small polarons, while in our tests the electrons' masses of 12 semiconductors were 8% off HSE06's."}, "notes": ["A carrier's mass is the harmonic mean over directions.", "The distance to the next band is the least at one k-point, among the states within 0.1 eV of the edge.", "Spin–orbit coupling on its heavy atoms can change the masses markedly.", "Coordinates of k are in the reciprocal axes of the conventional cell.", "The remaining notes are on the crystal's structure and ground state.", "The gap in r²SCAN is typically 20 to 30% too narrow, by our tests."], "values": {"electron_mass_mₑ": 0.98, "electron_masses_by_direction_mₑ": {"at 4° from the normal to the ab plane": 0.84, "at 4° from a": 1.0, "along b": 1.1}, "electron_density_of_states_mass_mₑ": 1.3, "effective_density_of_conduction_states_at_300_K_per_cm3": 3.9e+19, "conduction_bottom_at": "zone-boundary point k = (0, 1, 0)", "distance_to_the_next_conduction_band_eV": 0.29, "hole_mass_mₑ": 6.5, "hole_masses_by_direction_mₑ": {"along [101]": 2.9, "along [10−1]": 12, "along b": 32}, "hole_density_of_states_mass_mₑ": 15, "effective_density_of_valence_states_at_300_K_per_cm3": 1.4e+21, "valence_top_at": "near k = (0.15, 0.03, 0.31)", "distance_to_the_next_valence_band_eV": 0.01}, "structure": {"cell": {"a": 6.706, "b": 11.617, "c": 6.676, "beta": 108.83}, "sites": [["Cs", "2a", 0, 0, 0], ["Cs", "4g", 0, 0.3321, 0], ["Rb", "4h", 0, 0.1667, 0.5], ["Re", "2d", 0, 0.5, 0.5], ["O", "4i", 0.3284, 0, 0.6792], ["O", "8j", 0.1734, 0.3846, 0.671]], "relaxed_in": "r²SCAN", "starting_structure": "a calculated one from the Open Quantum Materials Database"}, "ground_state": {"method": "r²SCAN", "program": "dft", "energy_above_hull_meV_per_atom": 0, "magnetic_order": "none"}, "run_times": {"this_property": ["r²SCAN single point with band energies, 5 runs (12 atoms, 36 k-points): from 6 s (bands at 68 k-points) to 21 s (bands at 320 k-points) on 16 vCPUs (Intel Xeon), summing to 71 s.", "r²SCAN single point with band energies (12 atoms, 36 k-points, bands at 1 k-point): 9 s on 4 vCPUs (Intel Xeon).", "BoltzTraP2, band interpolation and Boltzmann transport (12 atoms, 8 bands, 598 irreducible k-points): 10 s on 4 vCPUs (AMD EPYC).", "Together these used 20 vCPU-minutes."]}}